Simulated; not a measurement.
{"formula": "Y3Pd4Ge4", "space_group": "Immm", "property": "electric field gradients and quadrupole couplings", "method": {"name": "r²SCAN", "program": "our DFT code", "known_error": "In our tests on 74 crystals, 83 quadrupole couplings of various elements lay typically 10% from the measured ones, and within 25% four times in five, though small ones can be far off."}, "notes": ["The gradients are for atoms at rest. Vzz is the tensor's principal value of largest size. A coupling is the size of eQVzz/h, for the isotope's tabulated quadrupole moment Q (Stone, IAEA, INDC(NDS)-0833, 2021). A site's number counts its element's sites in the structure's order."], "caution": "Some of these results are doubtful; see the notes after them.", "structure": {"cell": {"a": 3.947, "b": 4.287, "c": 25.172}, "sites": [["Y", "2a", 0, 0, 0], ["Y", "4j", 0.5, 0, 0.3543], ["Pd", "4i", 0, 0, 0.2523], ["Pd", "4j", 0.5, 0, 0.0952], ["Ge", "4i", 0, 0, 0.4512], ["Ge", "4j", 0.5, 0, 0.1921]], "relaxed_in": "r²SCAN", "starting_structure": "a calculated one from the Alexandria database"}, "values": {"sites": {"Y1": {"Vzz_1e21_V_per_m2": 2.34, "asymmetry": 0.1}, "Y2": {"Vzz_1e21_V_per_m2": -1.19, "asymmetry": 0.03}, "Pd1": {"Vzz_1e21_V_per_m2": -1.08, "asymmetry": 0.32, "isotope": "105Pd", "quadrupole_coupling_size_MHz": 17.2, "highest_NQR_line_MHz": 5.06}, "Pd2": {"Vzz_1e21_V_per_m2": 13.2, "asymmetry": 0.35, "isotope": "105Pd", "quadrupole_coupling_size_MHz": 211, "highest_NQR_line_MHz": 61.9}, "Ge1": {"Vzz_1e21_V_per_m2": -7.43, "asymmetry": 0.47, "Vzz_axis": "along b", "isotope": "73Ge", "quadrupole_coupling_size_MHz": 35.2, "highest_NQR_line_MHz": 5.76}, "Ge2": {"Vzz_1e21_V_per_m2": -2.85, "asymmetry": 0.42, "Vzz_axis": "along c (towards a neighbouring Pd)", "isotope": "73Ge", "quadrupole_coupling_size_MHz": 13.5, "highest_NQR_line_MHz": 2.22}}}, "ground_state": {"method": "r²SCAN", "program": "our DFT code", "energy_above_hull_meV_per_atom": 34, "magnetic_order": "none"}, "notes_on_the_results": {"notes": ["By Löwdin's projections, Ge1's p orbital along the axis of Vzz holds 1.14 electrons, and the two across it 1.02 each on average; Ge2's p orbital along the axis of Vzz holds 1.04 electrons, and the two across it 1.04 each on average. These counts move charge from anions to cations, so they compare only between sites with like neighbours, and to about 0.03 electron. In our tests an imbalance of under 0.2 electron followed the gradient poorly.", "The gradient at Pd1 and Pd2 is what is left of large parts that cancel. In our repeats of gradients over 0.3 × 10²¹ V/m² that passed our other checks, our DFT code's and VASP's sizes differed by over a quarter at 3 of 36 sites of Pd and 12 of 55 of Pt.", "At Y1, Y2, Pd1 and Pd2, a coarser mesh of k-points may change the gradient by up to a quarter, or by 0.04 × 10²¹ V/m² where it is small.", "The remaining notes are on the crystal's structure and ground state.", "The crystal lies 34 meV per atom above another structure of this formula, one built by analogy with a form of Ho₃Pd₄Ge₄, in space group Immm too but with its atoms arranged differently."]}, "run_times": {"this_property": ["Our DFT code, r²SCAN single point with electric field gradients, 2 runs (11 atoms): 13 s (960 k-points) and 16 s (560 k-points) on 16 vCPUs.", "Our DFT code, r²SCAN single point (11 atoms, 560 k-points): 16 s on 16 vCPUs (Intel Xeon).", "Together these used 12 vCPU-minutes."]}}